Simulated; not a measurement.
{"formula": "MnInTiTe3", "space_group": "P2_1/m", "property": "magnetic ground state among collinear orders", "method": {"name": "r²SCAN+rVV10", "program": "dft", "known_error": "On insulators without a U in our tests, it told rightly whether a magnet has a net moment or is an antiferromagnet in 124 of 135, missed measured ordered moments by 0.4 μB on average, and gave an order to 9 of 22 that really have none. Its competing phases and elements may have used any of our builds. Put on one zero, their energies agreed within 0.13 meV per atom in nine of ten, but about one magnetic run in fifty ended in another state."}, "notes": ["The moments are spins alone, and a site's is that within a sphere whose radius is about 0.4 of its atom's shortest bond.", "The values with spin–orbit coupling rest on a further run, with no atom moved and the spins started along c. All the others leave it out."], "caution": "Some of these results are doubtful; see the notes after them.", "structure": {"cell": {"a": 4.073, "b": 10.775, "c": 7.662, "beta": 103.91}, "sites": [["Mn", "2e", 0.4873, 0.25, 0.0765], ["In", "2e", 0.2051, 0.25, 0.4816], ["Ti", "2a", 0, 0, 0], ["Te", "2e", 0.8918, 0.25, 0.8462], ["Te", "4f", 0.3678, 0.5424, 0.7353]], "relaxed_in": "r²SCAN+rVV10", "starting_structure": "a calculated one from the Open Quantum Materials Database"}, "values": {"magnetic_order": "antiferromagnetic", "kind_of_order_is_decided_in_this_method": true, "net_moment_μB_per_formula_unit": 0.0, "site_moments_μB": {"Mn": [4.04, -4.04], "Ti": [0.83, -0.83]}, "with_spin_orbit": {"sizes_of_spin_moments_μB": {"Mn": 4.04, "Ti": 0.83}}, "without_it_on_the_same_k_points": {"sizes_of_spin_moments_μB": {"Mn": 4.05, "Ti": 0.83}}, "list_of_orders": [{"order": "the ground state's order (spins opposed in all of the Mn–Mn pairs at 4.07 Å, all at 5.51 Å and half at 7.71 Å)", "energy_meV_per_magnetic_atom": -127}, {"order": "spins opposed in none of the Mn–Mn pairs at 4.07 Å, none at 5.51 Å and all at 7.71 Å", "energy_meV_per_magnetic_atom": -109}, {"order": "spins opposed in all of the Mn–Mn pairs at 4.07 Å, none at 5.51 Å and half at 7.71 Å", "energy_meV_per_magnetic_atom": -87}, {"order": "spins opposed in none of the Mn–Mn pairs at 4.07 Å, all at 5.51 Å and all at 7.71 Å", "energy_meV_per_magnetic_atom": -73}, {"order": "parallel spins", "energy_meV_per_magnetic_atom": 0}]}, "ground_state": {"method": "r²SCAN+rVV10", "program": "dft", "energy_above_hull_meV_per_atom": 68}, "notes_on_the_results": {"notes": ["By their coarse meshes of k-points, the list's energies can be several meV off.", "The crystal's relaxation began in space group Cmcm with 12 atoms in the primitive cell, and didn't keep that symmetry.", "Spins are opposed in all of the Mn–Ti pairs at 3.31 Å and in none at 3.54 Å.", "This is the lowest state found from 16 collinear starts. The list's distances and energies, per Mn or Ti atom, are from rougher runs with fewer k-points, on one structure from earlier in the search, far from the final one. With the two compared states relaxed and with the full k-points, this state lies 31 meV per Mn or Ti atom below the state whose large Mn spins are parallel. The list leaves out further states, from −65 up. In the list, the states at −109, −87, −73 and 0 are metals.", "The ground state's band edges weren't searched for again with spin–orbit coupling, so its gap with that may be too wide.", "Calculated moments can open a gap as narrow as this crystal's in one that is really a metal, as r²SCAN's do in TaSe₂, though a real gap may also be wider."]}}